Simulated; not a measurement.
{"formula": "CuSn(SO4)2", "space_group": "P-1", "property": "magnetic ground state among collinear orders", "method": {"name": "r²SCAN", "program": "dft", "known_error": "On insulators without a U in our tests, it told rightly whether a magnet has a net moment or is an antiferromagnet in 124 of 135, missed measured ordered moments by 0.4 μB on average, and gave an order to 9 of 22 that really have none. Its competing phases and elements may have used any of our builds. Put on one zero, their energies agreed within 0.13 meV per atom in nine of ten, but about one magnetic run in fifty ended in another state."}, "notes": ["The moments are spins alone, and a site's is that within a sphere whose radius is about 0.4 of its atom's shortest bond.", "A label such as O1 counts that element's sites, in the structure's order.", "The values with spin–orbit coupling rest on a further run, with no atom moved and the spins started along c. All the others leave it out.", "r²SCAN binds monovalent Cu in oxides too weakly against divalent Cu and the metal, by about 0.1 eV for each Cu atom in our test against measurement. So it makes Cu₂O unstable against CuO and Cu, though the real one is stable."], "caution": "Some of these results are doubtful; see the notes after them.", "values": {"magnetic_order": "antiferromagnetic", "kind_of_order_is_decided_in_this_method": true, "net_moment_μB_per_formula_unit": 0.0, "site_moments_μB": {"Cu": [0.74, -0.74], "O1": [0.04, -0.04], "O4": [0.04, -0.04]}, "with_spin_orbit": {"sizes_of_spin_moments_μB": {"Cu": 0.73}}, "without_it_on_the_same_k_points": {"sizes_of_spin_moments_μB": {"Cu": 0.74}}, "list_of_orders_from_another_structure_or_filling": [{"order": "spins opposed in 2/3 of the Cu–Cu pairs at 4.77 Å and 1/3 at 7.62 Å", "energy_meV_per_magnetic_atom": -64}, {"order": "the ground state's order (spins opposed in 2/3 of the Cu–Cu pairs at 4.77 Å and 2/3 at 7.62 Å)", "energy_meV_per_magnetic_atom": -63}, {"order": "parallel spins", "energy_meV_per_magnetic_atom": 0}, {"order": "spins opposed in none of the Cu–Cu pairs at 4.77 Å and all at 7.62 Å", "energy_meV_per_magnetic_atom": 2.7}]}, "structure": {"cell": {"a": 4.687, "b": 4.789, "c": 7.61, "alpha": 76.24, "beta": 72.5, "gamma": 61.76}, "sites": [["Cu", "1a", 0, 0, 0], ["Sn", "1h", 0.5, 0.5, 0.5], ["S", "2i", 0.2755, 0.2395, 0.2388], ["O", "2i", 0.0032, 0.2531, 0.17], ["O", "2i", 0.1943, 0.1701, 0.4449], ["O", "2i", 0.2932, 0.547, 0.1933], ["O", "2i", 0.4022, 0.0256, 0.8325]], "relaxed_in": "r²SCAN", "starting_structure": "a calculated one from the Alexandria database"}, "ground_state": {"method": "r²SCAN", "program": "dft", "energy_above_hull_meV_per_atom": 81}, "notes_on_the_results": {"notes": ["By their coarse meshes of k-points, the list's energies can be several meV off.", "The crystal's relaxation began in space group R-3 with 12 atoms in the primitive cell, and didn't keep that symmetry.", "Spins are opposed in all of the Cu–Cu pairs at 4.69 Å and in all at 4.79 Å. The spins form alternating (110) layers, 3.9 Å apart.", "This is the lowest state found from seven collinear starts. The list's distances and energies, per Cu, are from rougher runs with fewer k-points, on the structure to which parallel spins first relaxed. With the two compared states relaxed and with the full k-points, this state lies 0.8 meV per Cu below parallel spins. The order that is lowest in the list has no final run to set against this one, so the pattern of the opposed spins is in doubt. The list leaves out the state without moments, which lies at +312. In the list, the states at 0 and +2.7 are metals.", "Parallel spins gain 285 meV per Cu on leaving the crystal's symmetry, under which the electrons share a degenerate level's orbitals equally. That comes from filling some of those orbitals rather than others, together with the distortion, and mostly from the filling if the atoms hardly move. The comparison of the orders allows for it.", "The list is from before parallel spins gained 285 meV per Cu, so its differences hold much of that gain, and aren't couplings of the spins.", "Without a U, the gap in r²SCAN of a compound with moments on an open d shell can be several times too narrow."]}}